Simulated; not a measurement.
{"formula": "NaMnSi2O6", "space_group": "C2/c", "property": "dielectric response", "method": {"name": "r²SCAN+U (U = 1.7 eV on Mn) finite displacements for the vibrations and the Born charges, by forces and Berry phases, and HSE06 perturbation theory for the electronic permittivity, at 0 K, in its magnetic order", "program": "dft", "known_error": "In our tests of this method on magnetic insulators in which HSE06 gave a value, most of them with a U, the electronic permittivity was typically 5% from the measured one (12 crystals, whose mean errors reached 10%), and the static one typically 7% (15, many measured at room temperature, whose mean errors reached 21%)."}, "notes": ["Perturbation theory here doesn't take r²SCAN with spin, so the electronic permittivity is HSE06's, on the same structure.", "The indices and the reflectance, at normal incidence, hold well below the gap and above the vibrations, and the polarisability is by Clausius and Mossotti's relation. A single permittivity is a mean over directions, and the single index and the reflectance follow from the mean electronic permittivity. The principal indices are listed lowest first, and the birefringence is their spread.", "Tensors have x along a and y in the plane of a and b, and a Born tensor is that of the atom at its site's listed position, with a row for each direction of the field. An element's sites are numbered in the structure's order.", "The listed frequencies are harmonic, at Γ and transverse, with each degenerate set given once. Stability away from Γ wasn't calculated.", "The remaining notes are on the crystal's structure and ground state.", "In our tests on oxides, the gap in r²SCAN with a U missed measured ones by 0.5 eV on average, and was about as often too wide as too narrow.", "r²SCAN+U can choose the wrong magnetic order, or give one to a crystal that really has none."], "caution": "Some of these results are doubtful; see the notes after them.", "structure": {"cell": {"a": 9.523, "b": 8.618, "c": 5.369, "beta": 105.1}, "sites": [["Na", "4e", 0, 0.2022, 0.25], ["Mn", "4e", 0, 0.5937, 0.25], ["Si", "8f", 0.2055, 0.0885, 0.7522], ["O", "8f", 0.1183, 0.4234, 0.1636], ["O", "8f", 0.1387, 0.2596, 0.695], ["O", "8f", 0.1435, 0.0082, 0.98]], "relaxed_in": "r²SCAN+U (U = 1.7 eV on Mn)", "starting_structure": "a measured one from the Crystallography Open Database"}, "values": {"static_permittivity": 7.74, "electronic_permittivity": 3.19, "ionic_permittivity": 4.55, "refractive_index": 1.78, "principal_refractive_indices": [1.705, 1.823, 1.824], "birefringence": 0.118, "reflectance_below_the_gap": 0.079, "electronic_polarisability_Å3_per_formula_unit": 10.7, "static_permittivity_tensor": [[7.65, 0, -0.23], [0, 7.24, 0], [-0.23, 0, 8.32]], "electronic_permittivity_tensor": [[3.31, 0, -0.06], [0, 3.33, 0], [-0.06, 0, 2.92]], "born_charges_e": [{"site": "Na", "mean": 1.1, "tensor": [[1.05, 0, -0.02], [0, 1.15, 0], [0.02, 0, 1.1]]}, {"site": "Mn", "mean": 3.26, "tensor": [[3.46, 0, -0.3], [0, 3.58, 0], [-0.11, 0, 2.74]]}, {"site": "Si", "mean": 3.6, "tensor": [[3.65, -0.82, 0.2], [-0.68, 3.7, -0.39], [-0.14, 0, 3.46]]}, {"site": "O1", "mean": -1.92, "tensor": [[-2.39, 0.66, -0.21], [0.78, -1.62, -0.12], [-0.05, -0.27, -1.76]]}, {"site": "O2", "mean": -1.98, "tensor": [[-1.93, 1.24, -0.05], [1.08, -2.74, 0.13], [-0.01, 0.04, -1.26]]}, {"site": "O3", "mean": -1.89, "tensor": [[-1.59, -0.21, 0.22], [-0.17, -1.71, 0.69], [0.25, 0.72, -2.36]]}], "infrared_active_frequencies_cm-1": [132, 160, 212, 218, 234, 240, 263, 287, 314, 317, 347, 383, 399, 408, 441, 469, 501, 530, 541, 629, 734, 896, 898, 955, 982, 990, 1027], "permittivity_that_each_adds": [0.32, 0.05, 0.21, 0.13, 0.54, 0.12, 0.03, 0.05, 0.0, 0.4, 0.13, 0.02, 0.38, 0.18, 0.39, 0.17, 0.08, 0.22, 0.11, 0.08, 0.0, 0.0, 0.27, 0.23, 0.29, 0.11, 0.05], "other_optical_frequencies_cm-1": [128, 135, 147, 169, 179, 198, 216, 217, 252, 290, 292, 314, 337, 351, 354, 366, 429, 463, 486, 518, 540, 559, 677, 762, 857, 952, 963, 965, 1022, 1030], "highest_polar_longitudinal_frequency_cm-1": 1152}, "measured": ["Measured: refractive index 1.75 (namansilite (pyroxene), at 589 nm, least principal value, natural mineral).", "Measured: refractive index 1.835 (namansilite (pyroxene), at 589 nm, greatest principal value, natural mineral)."], "ground_state": {"method": "r²SCAN+U", "program": "dft", "energy_above_hull_meV_per_atom": 0, "magnetic_order": "ferromagnetic"}, "notes_on_the_results": {"notes": ["Of the 4.55 that the ions add to the mean permittivity, 0.54 comes from the vibration at 234 cm⁻¹ (kinetic energy 50% Mn and 44% O), 0.40 from that at 317 cm⁻¹ (57% O, 24% Mn and 18% Si) and 0.39 from that at 441 cm⁻¹ (84% O). The lowest vibration that adds 0.1 or more is at 132 cm⁻¹ (57% Na and 27% O), and adds 0.32. The polar vibrations' mean frequency, weighted by what each adds and taken over inverse squares, is 289 cm⁻¹.", "The lowest optical vibration's kinetic energy is 84% Na, and the highest one's 90% O and 10% Si.", "Where the gap without exact exchange is narrow or closed, as it is here, HSE06's electronic permittivity can be far off.", "The structure's symmetry forbids piezoelectricity.", "For comparison, the crystal was relaxed again and calculated wholly in PBEsol, with a U of 3.9 eV on Mn. Its volume there is 0.6% larger. Its gap on the k-mesh is then 1.14 eV. That gives a mean electronic permittivity of 3.75 and a static one of 8.52, with the lowest vibration at 124 cm⁻¹. That relaxation, and any run in PBEsol with phonons or Berry phases, count in this record's times, but not in its values."]}, "run_times": {"this_property": ["r²SCAN+U finite-difference Γ-point phonons with their ground state (20 atoms, 120 k-points, spin-polarised): 4.4 min on 16 vCPUs (AMD EPYC).", "r²SCAN+U single point with Berry-phase polarisation, 31 runs (20 atoms, 252 k-points, spin-polarised): 15 to 66 s each on 16 vCPUs, summing to 23 min.", "HSE06 single point (20 atoms, 40 k-points, spin-polarised): 3.3 min on 16 vCPUs (AMD EPYC).", "HSE06 DFPT permittivity and Born charges with their ground state (20 atoms, 40 k-points, further k-points of its own for the field's response, spin-polarised): 4.5 min on 32 vCPUs (AMD EPYC).", "PBEsol+U single point, 4 runs (20 atoms, spin-polarised): from 9 s (30 k-points, light settings) to 15 s (48 k-points) on 4 vCPUs (AMD EPYC), summing to 47 s.", "PBEsol+U single point (20 atoms, 180 k-points, spin-polarised): 16 s on 16 vCPUs (AMD EPYC).", "PBEsol+U search for the lowest filling of the orbitals, 2 runs (20 atoms, 12 k-points, spin-polarised, light settings): 7 to 8 s each on 4 vCPUs (AMD EPYC).", "PBEsol+U relaxation (20 atoms, 48 k-points, spin-polarised, 5 steps): 11 s on 16 vCPUs (AMD EPYC).", "PBEsol+U single point with band energies, 2 runs (20 atoms, 180 k-points, spin-polarised): 16 s (bands at 6 k-points) and 23 s (bands at 90 k-points) on 16 vCPUs (AMD EPYC).", "PBEsol+U DFPT Γ-point phonons, permittivity and Born charges with their ground state (20 atoms, 120 k-points, further k-points of its own for the field's response, spin-polarised): 2.4 min on 16 vCPUs (AMD EPYC).", "Together these used 11 vCPU-hours."]}}